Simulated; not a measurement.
{"material": "amorphous Al₈₀B₂₀ oxynitride with 24% N", "nominal_atomic_percent": {"Al": 34.2, "B": 8.55, "N": 13.74, "O": 43.51}, "how_its_cells_were_made": "The learned potential PET-MAD-S 1.6 cooled 6 melts of about 101 atoms (starting temperature 3500 to 4200 K) at 96 to 120 K/ps, with its pressure corrected to DFT's, to 45% of their starting temperature, and then to 300 K in a few ps. VASP, in r²SCAN+rVV10 without spin, then relaxed each glass's atoms and volume at 0 K. Springs kept the hot anions from pairing. So fast a quench leaves more disorder than a real glass has, and the composition may really crystallise or unmix.", "cell": "Number 5 of 6. One cell's values scatter about the glass's.", "atoms_in_the_cell": {"Al": 33, "B": 8, "N": 13, "O": 42}, "structure": {"method": "A learned potential's quench, last relaxed in r²SCAN+rVV10 by our DFT code.", "cubic_cell_side_angstrom": 10.15, "positions_angstrom": {"Al": [[9.7, 7.31, 9.49], [0.06, 3.19, 5.85], [7.36, 6.53, 1.82], [3.59, 6.67, 8.33], [1.89, 4.7, 3.67], [1.17, 1.94, 8.88], [6.31, 0.45, 6.71], [5.17, 4.66, 3.15], [5.9, 3.21, 5.33], [9.5, 1.26, 3.39], [4.6, 9.08, 8.42], [1.6, 7.22, 5.6], [3.66, 3.92, 8.82], [8.11, 4.86, 6.12], [8.8, 8.17, 6.66], [6.26, 9.82, 1.12], [5.49, 2.48, 0.7], [9.34, 8.09, 3.72], [6.23, 7.61, 6.41], [2.41, 1.67, 4.19], [1.92, 9.21, 3.14], [0.3, 4.56, 8.69], [1.78, 1.12, 1.54], [3.23, 1.12, 7.05], [6.76, 7.99, 9.19], [0.37, 0.66, 6.34], [7.22, 0.34, 4.2], [2.09, 8.32, 0.55], [3.92, 9.24, 5.2], [6.05, 7.79, 3.56], [8.12, 3.6, 3.29], [1.56, 8.94, 8.18], [3.11, 4.23, 5.98]], "B": [[8.94, 5.0, 0.9], [1.16, 6.77, 2.32], [4.8, 0.29, 2.86], [6.68, 0.89, 9.24], [3.1, 5.68, 1.08], [3.27, 3.33, 1.62], [10.01, 2.84, 0.97], [6.4, 3.0, 8.05]], "N": [[1.76, 3.28, 4.93], [5.38, 7.41, 8.06], [0.6, 8.06, 2.58], [4.5, 9.99, 6.84], [7.31, 9.19, 6.07], [6.05, 9.74, 9.34], [6.81, 1.62, 8.05], [6.01, 9.57, 3.0], [2.3, 6.78, 1.41], [3.25, 4.66, 2.16], [3.79, 0.37, 3.85], [0.57, 1.73, 0.4], [9.66, 4.03, 0.19]], "O": [[7.77, 1.83, 3.32], [2.72, 2.35, 2.4], [5.73, 3.48, 2.04], [1.81, 3.6, 8.75], [9.97, 7.54, 5.35], [3.68, 2.92, 0.34], [3.6, 5.55, 9.91], [7.64, 6.54, 6.29], [2.34, 5.72, 5.1], [9.73, 2.8, 2.36], [0.67, 8.65, 9.71], [0.1, 9.3, 7.15], [1.1, 0.7, 3.21], [2.07, 0.71, 5.78], [8.81, 6.37, 0.57], [8.81, 9.77, 3.68], [8.06, 4.83, 1.96], [7.8, 7.34, 3.35], [2.35, 7.67, 7.16], [2.44, 8.43, 4.63], [4.41, 3.97, 4.74], [3.59, 5.16, 7.45], [2.23, 0.53, 8.42], [5.62, 3.46, 9.1], [0.65, 5.61, 2.87], [5.66, 6.33, 2.61], [0.26, 2.02, 7.4], [3.21, 8.36, 9.29], [3.75, 2.76, 7.16], [5.09, 7.79, 5.04], [2.54, 9.69, 1.49], [6.21, 1.48, 5.28], [9.54, 4.4, 7.15], [8.37, 7.88, 8.47], [6.73, 4.32, 4.24], [9.05, 4.09, 4.79], [0.62, 6.25, 8.71], [4.87, 0.84, 1.56], [6.97, 1.37, 0.38], [9.67, 1.57, 5.14], [6.67, 3.8, 6.88], [6.81, 7.97, 0.82]]}}, "density": {"method": "The volume that VASP's r²SCAN+rVV10 gave after the learned potential's quench.", "known_error": "It was 4% from the measured density (root mean square) in 45 oxide glasses and dense films.", "g_per_cm3": 2.91}, "thermal_conductivity": {"method": "Calculated by the harmonic theory of Allen and Feldman, in r²SCAN+rVV10 without spin, by our plane-wave PAW DFT code. That relaxed the cell's atoms again at its volume, to 0.003 eV/Å, and found its force constants by perturbation theory, at 500 eV and Γ. They were interpolated to 4×4×4 wavevectors, with the long-ranged forces of the Born charges. A mode's diffusivity sums its couplings to the others by the heat flux, and we gave that sum's delta function a Gaussian's standard deviation of 1.7 meV, which is four spacings of the lower half of the modes. The modes have Bose–Einstein statistics, and the structure is frozen at every temperature. Anharmonicity, the long free paths of sound waves, any electrons' heat and a film's interfaces are left out.", "known_error": "It usually reads low, and it failed its check on films. For about 55 bulk oxide glasses at room temperature, it gave a median 0.8 of the measured value, and 0.65 to 1.1 for eight in ten. About a quarter of those were measured as diffusivities, which we multiplied by our own heat capacities. For 19 oxide and nitride films the median was 0.8 too, but that range was 0.5 to 1.6, and it predicted the changes between one laboratory's films no better than assuming none. In–Zn and In–Ga–Zn oxides read 0.45 to 0.75, and no oxide of Hf or Zr could be checked. Other temperatures are nearly unchecked, and the cold values can be much lower still, as Si₃N₄'s was at 100 K.", "cautions": ["Some of these results are doubtful; see the notes after them."], "at_300_k_w_per_m_k": 1.31, "along_x_y_and_z_at_300_k_w_per_m_k": [1.17, 1.41, 1.37], "by_temperature_w_per_m_k": {"100 K": 0.509, "150 K": 0.801, "200 K": 1.03, "250 K": 1.19, "300 K": 1.31, "400 K": 1.47, "500 K": 1.57, "600 K": 1.62}, "notes_on_the_results": {"cautions": ["In this cell, halving or doubling the Gaussian changes the value at 100 K by 10%."]}}, "dielectric_response": {"method": "Perturbation theory in r²SCAN+rVV10 by our DFT code, on a shifted 2×2×2 mesh, with the ions' part from the harmonic modes at Γ. One soft mode can dominate that part in a cell.", "known_error": "These weren't themselves checked against measurements. In 356 oxide cells both constants were a median 2% above those of a method in VASP, whose static constant erred by about 25% against measured oxides. That one was 1.6 to 1.8 times too high for five of nine films with much La or Zr, and only 0.4 to 0.6 of the four highest measured constants, those of Nb₂O₅, SrTa₂O₆, LaLuO₃ and a bismuth borate.", "electronic_dielectric_constant": 2.99, "static_dielectric_constant": 8.0, "mean_born_charges_e": {"Al": 2.72, "B": 1.99, "N": -2.09, "O": -1.87}}, "run_times": ["r²SCAN+rVV10 relaxation, perturbation theory with a field and Allen–Feldman sums in our DFT code (96 atoms): 322 s on 16 vCPUs (AMD EPYC)."]}